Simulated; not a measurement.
{"formula": "Sc3Co8Al", "space_group": "R3m", "property": "Bader charges", "method": {"name": "r²SCAN, with Bader's analysis of the density", "program": "our DFT code", "known_error": "In our tests on over 100 crystals, our DFT code's and VASP's mean charges of an element differed by 0.01 e in the median, and by about 0.3 e at most, in perchlorates, where our DFT code's match a calculation with all the electrons."}, "notes": ["Sites are numbered by element in the order of the structure's list, and are given only where an element's atoms differ by 0.05 e or more.", "A Bader charge is not an oxidation state: in a salt it's usually smaller, and in an alloy it also counts how the atoms share the space.", "Our own script averages the atoms' charges, and gives any maximum of the density on a bond between two like atoms of a non-metal or metalloid to those atoms.", "Electrons between the atoms, as in an electride, count as an atom's unless the density has a maximum there.", "The remaining notes are on the crystal's structure and ground state.", "r²SCAN puts the magnetic metals Cr, Fe and Co too low in energy beside many of their compounds, so one that has been made can seem unstable, most of all where that element is among its competing phases.", "r²SCAN can give a metal moments that are too large, or that the real one lacks, and can choose the wrong order."], "values": {"mean_charges_e": {"Sc": 1.49, "Co": -0.67, "Al": 0.87}, "charges_of_unlike_sites_e": {"Co1": -0.61, "Co2": -0.71, "Co3": -0.66, "Co4": -0.68}, "mean_basin_volumes_Å3": {"Sc": 10.5, "Co": 14.7, "Al": 11.6}}, "structure": {"cell": {"a": 4.841, "c": 23.681}, "sites": [["Sc", "3a", 0, 0, 0], ["Sc", "3a", 0, 0, 0.1276], ["Sc", "3a", 0, 0, 0.5061], ["Co", "3a", 0, 0, 0.3138], ["Co", "3a", 0, 0, 0.815], ["Co", "9b", 0.1642, 0.8358, 0.8996], ["Co", "9b", 0.1677, 0.8323, 0.3966], ["Al", "3a", 0, 0, 0.6284]], "relaxed_in": "r²SCAN", "starting_structure": "a calculated one from the Alexandria database"}, "ground_state": {"method": "r²SCAN", "program": "our DFT code", "energy_above_hull_meV_per_atom": 24, "magnetic_order": "ferromagnetic"}, "run_times": {"this_property": ["Our DFT code, r²SCAN single point with Bader charges (12 atoms, 784 k-points, spin-polarised): 66 s on 16 vCPUs (AMD EPYC)."]}}